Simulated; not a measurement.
{"formula": "VS2", "space_group": "R3m", "property": "band gap and magnetic moments under pressure", "method": {"name": "r²SCAN+rVV10, from cells of slightly less and more volume with the shape and atoms relaxed, at 0 K", "program": "dft", "known_error": "In our tests of r²SCAN on nine mostly stiff crystals without moments, the gap's dE/d ln V was on average 1.0 eV from the measured one and its dE/dP 7 meV per GPa, though a soft crystal's error per GPa can be many times that, and those tests say nothing of a magnet's slopes."}, "notes": ["Its molecules, chains or layers are only weakly bound to one another, so the modulus, and any slope per GPa, is rough.", "The remaining notes are on the crystal's structure and ground state.", "r²SCAN+rVV10 can choose the wrong magnetic order, or give one to a crystal that really has none."], "caution": "Some of these results are doubtful; see the notes after them.", "structure": {"cell": {"a": 3.175, "c": 18.193}, "sites": [["V", "3a", 0, 0, 0], ["S", "3a", 0, 0, 0.2521], ["S", "3a", 0, 0, 0.4148]], "relaxed_in": "r²SCAN+rVV10", "starting_structure": "a calculated one from the Alexandria database"}, "values": {"gap_slope_with_pressure_meV_per_GPa": -100, "gap_slope_with_log_volume_eV": 3.46, "least_direct_gap_slope_with_log_volume_eV": -0.67, "log_moment_slope_with_log_volume": 0.39, "hydrostatic_bulk_modulus_GPa": 34.6}, "ground_state": {"method": "r²SCAN+rVV10", "program": "dft", "energy_above_hull_meV_per_atom": 13, "band_gap_eV": 0.1, "magnetic_order": "antiferromagnetic", "kind_of_order_is_decided_in_this_method": false}, "notes_on_the_results": {"notes": ["With 1% less and more volume (steps of 0.01 in ln V), and the shape and atoms relaxed, in the same magnetic order, the pressure changes by +0.36 and −0.33 GPa, which is a bulk modulus of 34.6 GPa. Each 1% of volume changes a by 0.11% and c by 0.78%.", "The r²SCAN+rVV10 gap changes by −36 meV when squeezed and by +33 meV when stretched, so dE/d ln V is 3.46 eV and dE/dP is −100.1 meV per GPa.", "The least direct gap changes by +7 meV when squeezed and by −7 meV when stretched, so its dE/d ln V is −0.67 eV and its dE/dP is 19.4 meV per GPa.", "The integral of the spin density's size, which is 0.45 μB per atom, changes by −0.41% when squeezed and by +0.36% when stretched, so d ln m/d ln V is 0.39.", "A slope of under 1 eV in the volume is within the method's error, so even its sign is unsure.", "The remaining notes are on the crystal's structure and ground state.", "The magnetic order is undecided, since the lowest states are too close to rank with confidence.", "Calculated moments can open a gap as narrow as this crystal's in one that is really a metal, as r²SCAN's do in TaSe₂, though a real gap may also be wider."]}, "run_times": {"this_property": ["r²SCAN+rVV10 relaxation in a fixed cell, 5 runs (6 atoms, 361 k-points, spin-polarised): from 6 s (1 step) to 9 s (3 steps) on 16 vCPUs (AMD EPYC), summing to 39 s.", "r²SCAN+rVV10 single point with band energies, 3 runs (6 atoms, 361 k-points, bands at 152 k-points, spin-polarised): 12 to 13 s each on 16 vCPUs (AMD EPYC), summing to 38 s.", "Together these used 21 vCPU-minutes."]}}